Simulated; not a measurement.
{"material": "amorphous SiO₂/largely crystalline HfO₂ with an oxide layer of 50% Al and 50% P", "family": "dipole layers between amorphous silica and largely crystalline hafnia", "design": {"dopant": "P", "codopant": "Al", "share": 50}, "added_cations_1e14_per_cm2": {"Al": 3.63, "P": 3.63}, "method": "Learned potentials made this structure. NEP89 quenched the two films, and PET-MAD relaxed them, and then, with every mass set to 25 u, melted the middle of the stack at 5000 K, held it at 3200 K for 4.5 ps, cooled it to 1400 K in 9 ps and then to 100 K, and relaxed it. r²SCAN in our DFT code at 500 eV (PAW, Γ point, dipole correction) then relaxed it for up to 12 steps, towards 0.12 eV/Å. Atoms tagged 0 stayed where the potentials put them, and those tagged 2 moved as one body. The undoped stacks' and crystalline oxides' values were calculated beforehand in our DFT code, with the same PAW files. A threshold shift is the vacuum step of a blank, which is the same stack with a layer of HfO₂, less this stack's. In trials with P alone, no chain of bonds joined the silica to the hafnia in 3 of 16 cells. The shift of such a cell is that of two separate faces with the oxide between them, and not of a bonded gate stack.", "check_against_measurements": {"summary": "This method missed its check against measured shifts twice. At first, against the stack with no layer, only three of La, Al, Y, Mg and Sc had the right sign, where four were asked. The blank was brought in after that, and Ti, Ta, Sr and three lanthanides were tried, the last with Y standing in for them in the melt. Differences between layers were then 0.32 V off (root mean square), where 0.25 was allowed and predicting no change gives 0.44. Against the blank, ten of the 11 shifts were too negative, and two of the three measured as positive weren't reproduced. The most negative shift was about twice the largest reported for it, and for the four new elements with negative measured shifts, differences were no better than predicting none. So the check supports a large change's direction, and not its size. Most measured doses are unknown, and two values are inferred from abstracts. The other elements, and the gap, thickness and energy, are unchecked.", "properties": {"threshold shift": {"bar": "missed, with differences between layers 0.32 V off, where 0.25 was allowed and predicting no change gives 0.44, and two of three measured positive shifts not reproduced", "least_change_taken_as_resolved": "0.75 V"}}}, "limits": "There is no silicon channel, gate metal or fixed charge, and the layer was put at the interface by hand. The potentials have no explicit long-range electrostatics. PET-MAD's energies favour large dipoles more than r²SCAN's do, so it probably exaggerates differences between layers. The slab's free faces can set its gap. The melt's height is fixed by an assumed volume for each oxide, which the added thickness mostly repeats.", "zero_of_the_shifts": "The blank only adds HfO₂ to HfO₂, which should shift nothing, yet its vacuum step lies 0.26 ± 0.05 V from that of the stack with no layer, for an unknown cause. So the zero of these shifts is unsure by about that much, and those from the blank were mostly more negative than the measured ones. This layer's mean shift is negative from the blank and positive from the stack with no layer, so the calculation doesn't show which way it moves a threshold.", "cells": 124, "threshold_shift_V": {"mean": -0.025, "standard_error": 0.11}, "added_thickness_angstrom": {"mean": 2.97, "standard_error": 0.028}, "slab_gap_r2SCAN_plus_HSE06_opening_eV": {"mean": 4.778, "standard_error": 0.065}, "energy_per_cation_from_crystalline_oxide_eV": {"mean": -0.285, "standard_error": 0.029}, "single_cells_shifts_V": [1.55, -1.55, 1.28, 0.37, 0.21, 0.91, -0.64, 1.52, 0.04, -0.49, -1.64, 0.9, 0.36, 2.1, -0.97, -0.36, -1.77, 0.08, -1.11, -0.36, 0.46, 0.05, -0.24, 1.81, 0.45, 1.55, 1.19, 0.28, 0.62, -0.28, -1.03, 0.86, -1.36, 1.75, -2.29, -2.6, 0.1, -0.26, 0.58, -1.17, -0.58, 0.71, 1.05, 1.09, -1.69, -0.47, 0.73, 0.84, 0.71, 0.36, -1.69, 1.97, -1.33, -0.91, 0.24, -0.29, 3.13, -2.1, -0.83, -0.64, 0.85, 0.15, -1.84, -0.33, 0.5, 0.32, -0.39, 0.45, -2.82, -0.05, 2.12, -0.86, -0.75, -1.96, 0.17, -1.32, -3.07, -0.28, -0.35, 0.6, 0.73, -0.3, 0.06, -2.12, -0.73, 0.28, 0.98, 2.6, 0.47, 0.96, 0.61, -0.79, -0.39, 0.63, -2.1, 1.11, -0.45, -1.2, -1.84, 0.84, 0.06, 0.3, -1.6, -1.14, -1.1, 0.26, -1.53, 1.24, -1.34, 1.35, 1.54, 2.16, -1.55, -0.62, 1.45, 1.27, 1.67, 0.96, 0.12, 0.03, 2.11, 1.06, -0.45, -0.98], "report": "Means over 124 cells, each ± its standard error. Learned potentials melted, quenched and relaxed them, and r²SCAN relaxed their middles further.\nLeft out: 3 because the gap was under 0.2 eV; 1 because an atom of the melt reached an outer face.\nThreshold shift from the blank: −0.02 ± 0.11 V. Single cells scatter by 1.22 V, with quartiles of −0.87, +0.07 and +0.84 V.\nThat is a dipole of −0.01 ± 0.04 D for each added cation, counted positive where the hafnia's side is positive.\nFrom the stack with no layer, the shift would be +0.25 ± 0.12 V. The check against measurements didn't settle which zero is better. The two zeros give opposite signs here.\nFormal ionic charges on the same atoms, with no electronic screening, would give −0.18 ± 0.32 V from the blank.\nIn 4 of the cells, HSE06 at fixed atoms moves the shift by +0.01 ± 0.01 V. That isn't included.\nMeasured with Al alone, in other stacks: +40 mV for each 10¹⁴/cm² (Suarez-Segovia et al., IEEE Electron Device Letters), and +0.12 V for 0.56 nm of its oxide (Zheng et al., IEEE Transactions on Electron Devices, 2022).\nNo measured shift was compared for P.\nAl: effective coordination number 4.1, with Al–O bonds of 1.78 Å. Of its oxygens, 24% also bind Si and 49% Hf. Its depths have a standard deviation of 2.0 Å.\nP: effective coordination number 3.9, with P–O bonds of 1.54 Å. Of its oxygens, 16% also bind Si and 54% Hf. Its depths have a standard deviation of 1.6 Å.\nAgainst the stack with no layer, Si–O–Si bridges change by +0.5 ± 0.2 a cell, and oxygens on just one Si by −0.9 ± 0.4. Against the blank, whose HfO₂ itself opens about two bridges, they change by +2.5 ± 0.2 and −5.0 ± 0.3.\nThickness added to the stack with no layer: +2.97 ± 0.03 Å. The melt was held 2.84 Å taller, by an assumed 39.2 Å³ for each added cation with its oxygen, so this thickness mostly repeats an input.\nGap of the whole slab: 4.78 ± 0.07 eV, against 5.09 in the blank. It is r²SCAN's mean of 3.69 eV, plus the 1.09 eV that HSE06 adds in 4 of the cells.\nIn r²SCAN the highest filled state lies 95% on O, with 27% in the two unmelted outer layers. In r²SCAN the lowest empty state lies 50% on Hf, 44% on O, 5% on Si, with 68% in the two unmelted outer layers. A state's shares are as our DFT code divides it among the atoms, and another division would give other shares.\nEnergy to take in a cation from Al₂O₃ (space group 167, relaxed in r²SCAN in VASP) and P₂O₅ (space group 62, relaxed in r²SCAN in VASP): −0.28 ± 0.03 eV. It includes what the fast quench leaves in the glass.\nIn trials with P alone, no chain of bonds joined the silica to the hafnia in 3 of 16 cells. The shift of such a cell is that of two separate faces with the oxide between them, and not of a bonded gate stack.\nr²SCAN's root mean square force on the melted atoms was 0.25 eV/Å before it relaxed them. The largest force left in a cell has a median of 0.10 eV/Å, and is at most 2.85.", "run_times": ["melt and quench of 2 cells with the learned potential PET-MAD, 64 runs (168 atoms): 2,604 to 7,128 s each on 4 vCPUs (AMD EPYC, Intel Xeon).", "r²SCAN relaxation in our DFT code, 127 runs (168 atoms): 114 to 1,436 s each on 16 vCPUs (AMD EPYC, Intel Xeon).", "HSE06 single point in our DFT code, 4 runs (168 atoms): 409 to 771 s each on 16 vCPUs (AMD EPYC, Intel Xeon)."]}